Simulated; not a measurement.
{"formula": "TlPuGeS3", "space_group": "P2_1/m", "property": "effective masses", "method": {"name": "r²SCAN+rVV10 without spin–orbit coupling or phonons, as the bare bands' conductivity masses, averaged over each edge's carriers at 300 K", "program": "The DFT code and BoltzTraP2 26.3.1"}, "notes": ["A carrier's mass is the harmonic mean over directions.", "The distance to the next band is the least at one k-point, among the states within 0.1 eV of the edge.", "The masses are averaged over magnetic domains.", "The moments are held in their order, which a real crystal may have lost at 300 K. Another order, even of nearly the same energy, can halve or double a heavy mass.", "Values are capped at 50 mₑ. A heavier mass is only rough, and the interpolation's noise can make it far too light.", "The magnetic cell is 4 times as large as the crystal's primitive cell. That folds the bands, so the next band can be the same one, brought from another wavevector.", "In reality an actinide's 5f bands are much changed by spin–orbit coupling and by correlation, which are left out, so the figures for any edge that is made of them are only a rough guide.", "The remaining notes are on the crystal's structure and ground state.", "A partly filled 5f shell has several states in r²SCAN, and a calculation can end in one that is up to 0.1 eV per atom above the lowest, with another gap and another ranking of the magnetic orders.", "r²SCAN puts the filled 5f levels of plutonium too high and the empty ones too low, so the real gap may be much wider than r²SCAN's.", "The ground state's band edges weren't searched for again with spin–orbit coupling, so its gap with that may be too wide. The ground state's two gaps alone don't show whether spin–orbit coupling has inverted the bands.", "With spin–orbit coupling a gap in r²SCAN+rVV10 is usually too narrow, unless the bands are inverted, so it needn't be nearer the real one than the gap without.", "r²SCAN+rVV10 can choose the wrong magnetic order, or give one to a crystal that really has none."], "caution": "Some of these results are doubtful; see the notes after them.", "structure": {"cell": {"a": 9.002, "b": 3.886, "c": 9.129, "beta": 100.89}, "sites": [["Tl", "2e", 0.1786, 0.25, 0.1681], ["Pu", "2e", 0.1784, 0.25, 0.6319], ["Ge", "2e", 0.5353, 0.25, 0.1239], ["S", "2e", 0.4892, 0.25, 0.7114], ["S", "2e", 0.7986, 0.25, 0.1435], ["S", "2e", 0.864, 0.25, 0.5868]], "relaxed_in": "r²SCAN+rVV10", "starting_structure": "a calculated one from the Alexandria database"}, "values": {"electron_mass_mₑ": 1.1, "electron_masses_by_direction_mₑ": {"along b": 0.42, "at 13° from [101]": 3.1, "at 13° from [10−1]": 11}, "electron_density_of_states_mass_mₑ": 2.7, "effective_density_of_conduction_states_at_300_K_per_cm3": 1.1e+20, "distance_to_the_next_conduction_band_of_its_spin_eV": 0.04, "hole_mass_mₑ": "over 50", "hole_masses_by_direction_mₑ": {"along b": "over 50", "at 5° from c": "over 50", "at 5° from the normal to the bc plane": "over 50"}, "hole_density_of_states_mass_mₑ": 19, "effective_density_of_valence_states_at_300_K_per_cm3": 2.1e+21, "distance_to_the_next_valence_band_of_its_spin_eV": 0.0}, "ground_state": {"method": "r²SCAN+rVV10", "program": "dft", "energy_above_hull_meV_per_atom": 88, "magnetic_order": "antiferromagnetic"}, "notes_on_the_results": {"notes": ["Spin–orbit coupling, which is left out, takes much of r²SCAN+rVV10's gap, so the real masses may be far from these, and even several times lighter.", "Holes: 180 mₑ along b, 190 at 5° from c and 990 at 5° from the normal to the bc plane, with a harmonic mean of 250. Their density-of-states mass, with all bands and valleys, is 19.0 mₑ. Two bands of one spin meet at the edge, to within 5 meV.", "HSE06 puts a band edge in another valley, so the masses may differ from these.", "The gap of these bands, 0.64 eV, is well under HSE06's, 1.48, so their edges may be other states than the real ones, or have other shapes.", "The remaining notes are on the crystal's structure and ground state.", "The crystal's strongest bonds, judged by their lengths, formed layers before its relaxation, and now form a three-dimensional network.", "The ground state's moments on plutonium are the spins alone, without the orbital moments that spin–orbit coupling brings. The real moments on plutonium, and their order, may be quite different, or they may vanish.", "In its magnetic order, a distortion strains the crystal by up to 0.2% and shifts atoms by up to 0.02 Å, which is averaged out in the structure that is given."], "on_the_method": {"known_error": "We have no test on magnets or on bands as narrow as its holes', whose masses depend strongly on the functional, and whose real carriers often hop as small polarons."}}, "run_times": {"this_property": ["r²SCAN+rVV10 single point with band energies, 12 runs (48 atoms, 36 k-points, spin-polarised): from 16 min (bands at 2 k-points) to 2.0 h (bands at 132 k-points) on 16 vCPUs, summing to 6.6 h.", "BoltzTraP2, band interpolation and Boltzmann transport (48 atoms, 40 bands, 763 irreducible k-points): 46 s on 4 vCPUs (AMD EPYC).", "Together these used 106 vCPU-hours."]}}